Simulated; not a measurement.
{"formula": "MnPd3Sb", "space_group": "P4/mmm", "property": "orbital make-up of the electronic states", "method": {"name": "r²SCAN, with Löwdin's projections of the states", "program": "our DFT code", "known_error": "In our tests on 61 crystals, our DFT code and VASP agreed within 0.05 eV on a centre and 1 point on a share nine times in ten, but another choice of orbitals often changes a share by 10 to 60% of itself, and typically moves a centre by 0.1 eV, or by 0.3 for an early metal's d and 0.7 for a metal's p."}, "notes": ["Our DFT code projects the states on free atoms' orbitals, made orthogonal by Löwdin's method, and our own script averages over energy, so counts and shares are approximate.", "A shell's centre is the mean energy of the middle 80% of its filled states, over all its element's atoms, and its marks are the means around their 10% and 90% points. Its count includes its share of the bonds, so a formally empty shell has one too.", "Energies are from the Fermi level, and states are counted down to −12 eV, or −17 for Sb 5s and Sb 5p. A shell may have gaps between its marks, so its centre is a mean and needn't be a level. Weight in a distant band can pull a mark far out, and the centre too.", "Densities of states are of both spins, and are converged to about 5%, except beside narrow peaks and in dips. Those at the Fermi level are averaged over about 0.1 eV, so beside a steep edge they take in its tail.", "The rest of the states lies in shells that aren't named, such as most elements' outer s, or in no orbital, as between the atoms. Most metals' empty p shells aren't projected on, so their neighbours' counts and shares take in part of that weight.", "These states are calculated without spin–orbit coupling, which would split Sb 5p.", "The remaining notes are on the crystal's structure and ground state.", "r²SCAN can give a metal moments that are too large, or that the real one lacks, and can choose the wrong order."], "values": {"filled_shells": {"Mn 3d": {"electrons_per_atom": 5.5, "centre_eV": -3.29, "lower_mark_eV": -5.0, "upper_mark_eV": -1.4}, "Pd 4d": {"electrons_per_atom": 9.4, "centre_eV": -3.13, "lower_mark_eV": -5.0, "upper_mark_eV": -1.3}, "Sb 5s": {"electrons_per_atom": 1.6, "centre_eV": -10.23, "lower_mark_eV": -11.5, "upper_mark_eV": -2.7}, "Sb 5p": {"electrons_per_atom": 3.5, "centre_eV": -4.34, "lower_mark_eV": -6.5, "upper_mark_eV": -0.7}}, "states_at_the_fermi_level_per_eV_per_atom": 0.63, "mean_states_per_eV_per_atom_in_ranges_from_the_fermi_level": {"−1.5 to 0 eV": 0.66, "−0.3 to 0 eV": 0.53, "0 to 0.3 eV": 0.53, "0 to 1.5 eV": 0.42}, "shares_at_the_fermi_level_percent": {"Pd 4d": 45, "Sb 5p": 26, "Mn 3d": 14, "Sb 5s": 2, "the rest": 14}, "states_at_the_fermi_level_per_eV_per_atom_of_its_element": {"Mn 3d": 0.43, "Pd 4d": 0.48, "Sb 5s": 0.049, "Sb 5p": 0.83}}, "structure": {"cell": {"a": 5.732, "c": 7.595}, "sites": [["Mn", "1a", 0, 0, 0], ["Mn", "2e", 0, 0.5, 0.5], ["Pd", "1b", 0, 0, 0.5], ["Pd", "8r", 0.2485, 0.2485, 0.2468], ["Sb", "1d", 0.5, 0.5, 0.5], ["Sb", "2f", 0, 0.5, 0]], "relaxed_in": "r²SCAN", "starting_structure": "a calculated one from the Alexandria database"}, "ground_state": {"method": "r²SCAN", "program": "our DFT code", "energy_above_hull_meV_per_atom": 88, "magnetic_order": "ferromagnetic"}, "notes_on_the_results": {"notes": ["Within 1.5 eV of the Fermi level the density of states, per eV and atom and averaged over about 0.1 eV, is highest (1.15) at the lower end of that range. Within 1.5 eV of the Fermi level it is lowest (0.30) at +0.60 eV."]}, "run_times": {"this_property": ["Our DFT code, r²SCAN single point with density of states (15 atoms, 180 k-points, 1,296-point k-mesh for the density of states, spin-polarised): 2.3 min on 16 vCPUs (Intel Xeon)."]}}